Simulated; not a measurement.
{"formula": "Na2NiNpO6", "space_group": "I4/mmm", "property": "relaxed structure and formation energy", "method": {"name": "r²SCAN+U (U = 2.4 eV on Ni)", "program": "dft", "known_error": "On oxides and halides with a U in our tests, it missed measured formation enthalpies by 0.03 eV per atom and volumes by 1% on average."}, "notes": ["A learned potential took the relaxation's first steps, and DFT finished it. No distortion of lower symmetry was looked for, except any that an order of spins or orbitals brings, so the crystal may be unstable against one.", "The values with spin–orbit coupling rest on a further run, with no atom moved and the spins started along c. All the others leave it out. With Pa to Cm we haven't tested the coupling's effect on the formation energy against measurement, and it can differ much between functionals and between programs.", "The hull is built from a list of measured and predicted phases of these elements, in the same method. Most of those were relaxed by a learned potential and then loosely by DFT, which in a few left the potential's cell as it was.", "The energies of the metals with a U, and of O₂, F₂ and Cl₂, each have a shift that is fitted to measured formation enthalpies.", "A label such as O1 counts that element's sites, in the structure's order.", "The formation energy is relative to bcc Na, Ni's fitted energy, α-Np and O₂'s fitted energy.", "Our list of phases has no other structure of this formula, so none was compared.", "Neptunium has no stable isotope, so this crystal is radioactive.", "In our tests on oxides, the gap in r²SCAN with a U missed measured ones by 0.5 eV on average, and was about as often too wide as too narrow.", "With spin–orbit coupling a gap in r²SCAN+U is usually too narrow, so it needn't be nearer the real one than the gap without.", "r²SCAN+U can choose the wrong magnetic order, or give one to a crystal that really has none.", "With a U, an order of the d orbitals can distort a crystal far more than it really does."], "caution": "Some of these results are doubtful; see the notes after them.", "values": {"formation_energy_eV_per_atom": -2.059, "energy_above_hull_meV_per_atom": 124, "band_gap_eV": 0.44, "gap_is_direct": false, "least_direct_gap_eV": 0.73, "density_g_per_cm3": 5.97, "volume_Å3_per_atom": 12.17, "magnetic_order": "ferromagnetic", "kind_of_order_is_decided_in_this_method": false, "net_moment_μB_per_formula_unit": 1.0, "formation_energy_with_spin_orbit_eV_per_atom": -2.101, "band_gap_with_spin_orbit_eV": 0.32, "dimensions_of_bonding": 3, "is_polar": false, "nearest_neighbours_Å": {"Ni–O": 1.87, "Np–O": 1.93, "Na–O": 2.75}, "neighbours": {"Na": "12 O (4 at 2.75 and 8 at 2.80 Å) [NaO₁₂ cuboctahedron]", "Ni": "6 O (4 at 1.87 and 2 at 2.09 Å) [NiO₆ octahedron, uneven bonds]", "Np": "6 O (2 at 1.93 and 4 at 2.03 Å) [NpO₆ octahedron]", "O1": "1 Np at 1.93 Å, 1 Ni at 2.09 Å and 4 Na at 2.75 Å", "O2": "1 Ni at 1.87 Å, 1 Np at 2.03 Å and 4 Na at 2.80 Å"}, "shortest_distances_of_other_pairs_Å": {"Na–Ni": 3.41, "Na–Np": 3.41, "Na–Na": 3.89, "Ni–Np": 3.89}, "lowest_mixture_of_other_formulas": [{"formula": "Na2NpO4", "space_group": "Pbam", "share_of_atoms": 0.7, "formation_energy_eV_per_atom": -2.762, "structure_is_by_analogy": true}, {"formula": "Ni7O8", "space_group": "Fm-3m", "share_of_atoms": 0.214, "formation_energy_eV_per_atom": -1.166, "structure_is_from": "our own calculations"}, {"formula": "O2", "share_of_atoms": 0.086}], "energy_above_that_mixture_meV_per_atom": 124}, "structure": {"cell": {"a": 5.507, "c": 8.026}, "sites": [["Na", "4d", 0, 0.5, 0.25], ["Ni", "2a", 0, 0, 0], ["Np", "2b", 0, 0, 0.5], ["O", "4e", 0, 0, 0.26], ["O", "8h", 0.2399, 0.2399, 0]], "relaxed_in": "r²SCAN+U (U = 2.4 eV on Ni)", "before_relaxation": {"source": "a calculated one from the Alexandria database", "space_group": "Fm-3m", "cell": {"a": 8.001}, "sites": [["Na", "8c", 0.25, 0.25, 0.25], ["Ni", "4a", 0, 0, 0], ["Np", "4b", 0.5, 0.5, 0.5], ["O", "24e", 0.2508, 0, 0]]}}, "notes_on_the_results": {"notes": ["The crystal's relaxation began in space group Fm-3m with 10 atoms in the primitive cell, and didn't keep that symmetry.", "Through its 12 O, Na shares faces with 6 Na, 4 Ni and 4 Np, and corners with 12 Na. Through its 6 O, Ni shares faces with 8 Na, and corners with 6 Np. Through its 6 O, Np shares faces with 8 Na, and corners with 6 Ni.", "The magnetic order is undecided, since the lowest states are too close to rank with confidence.", "Occupations of the d shells' natural orbitals, out of 1 for each spin, with U = 2.4 eV on Ni: Ni, majority 0.99 × 3, 0.98, 0.63 and minority 0.99 × 3, 0.36, 0.21.", "The electrons with a U may settle in several states, and this is the lowest that a search found in this cell. The orbitals with a U have less symmetry than the starting structure, and the atoms were free to follow.", "The band gap is indirect, from the zone-boundary point k = (0.5, 0, 0.5) to the zone-boundary point k = (0, 0, 1). Both edges of the gap belong to the majority spin. The least direct gap within one spin lies at Γ. Here k is in the reciprocal axes of the conventional cell.", "Spin–orbit coupling changes the gap by at most a third, and on average narrows the direct gaps by under a third of the least one, so the bands are taken not to be inverted by it."]}, "run_times": {"relaxation_and_ground_state": ["The learned potential PET-OMat, first guess at the structure, which DFT may not use (10 atoms): 10 s on 4 vCPUs (Intel Xeon).", "r²SCAN+U single point, 28 runs: from 8 s (10 atoms, 6×6×6 k-mesh, light settings) to 65 s (20 atoms, 108 k-points, spin-polarised, light settings) on 4 vCPUs (Intel Xeon), summing to 13 min.", "r²SCAN+U single point, 6 runs (spin-polarised): from 12 s (20 atoms, 108 k-points, light settings) to 75 s (20 atoms, 512 k-points) on 16 vCPUs, summing to 4.3 min.", "r²SCAN+U search for the lowest filling of the orbitals, 3 runs (spin-polarised, light settings): from 12 s to 17 s (both of those: 10 atoms, 3×3×3 k-mesh) on 4 vCPUs (Intel Xeon), summing to 45 s.", "r²SCAN+U relaxation, 7 runs (spin-polarised): from 11 s (10 atoms, 7×7×7 k-mesh, 2 steps) to 6.2 min (40 atoms, 100 k-points, 5 steps) on 16 vCPUs, summing to 14 min.", "r²SCAN+U relaxation, 3 runs (10 atoms): from 66 s (144 k-points, spin-polarised, 3 steps) to 2.5 min (7×7×7 k-mesh, 8 steps) on 4 vCPUs (Intel Xeon), summing to 5.1 min.", "r²SCAN+U single point with band energies (10 atoms, 7×7×7 k-mesh, bands at 108 k-points, spin-polarised): 15 s on 16 vCPUs (Intel Xeon).", "r²SCAN+U single point with band energies, 2 runs (10 atoms, spin-polarised): 32 s (5×5×5 k-mesh, bands at 15 k-points) and 45 s (7×7×7 k-mesh, bands at 11 k-points) on 4 vCPUs (Intel Xeon).", "r²SCAN+U+SOC single point with band energies, 2 runs (10 atoms, 5×5×5 k-mesh): 24 s (bands at 15 k-points) and 66 s (with a search for the band edges over many further k-points) on 16 vCPUs (Intel Xeon).", "Together these used 6.6 vCPU-hours."]}}